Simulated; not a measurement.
{"formula": "CdCr2Se4", "space_group": "Fd-3m", "property": "the elastic constants, and the bulk, shear and Young's moduli", "method": {"name": "small strains, starting from the crystal as relaxed in revPBE+D3", "program": "our DFT code", "run_in": "revPBE+D3", "as_run": ["Our DFT code strained the relaxed crystal, in revPBE+D3."], "in_general": "The cell is strained slightly along each independent direction, its atoms are relaxed, and the elastic constants are read from the stresses, in the ground state's own method and magnetic order. The moduli are Hill's means for a dense polycrystal at 0 K. They say how a perfect crystal gives at first, and nothing of when it yields or breaks. Our DFT code, VASP or ABINIT gives the forces and stresses, and our own scripts fit the constants to them. Outside our DFT code they also relax the atoms, and they correct VASP's stress for its cutoff."}, "notes": ["Our DFT code strained the relaxed crystal, in revPBE+D3."], "caution": "Some of these results are doubtful; see the notes after them.", "values": {"bulk_modulus_in_GPa": 78, "shear_modulus_in_GPa": 22, "Young's_modulus_in_GPa": 60}, "structure": {"origin_choice": 2, "cell": {"a": 10.637}, "sites": [["Cd", "8a", 0.125, 0.125, 0.125], ["Cr", "16d", 0.5, 0.5, 0.5], ["Se", "32e", 0.2646, 0.2646, 0.2646]], "relaxed_in": "revPBE+D3", "starting_structure": "a measured one from the Crystallography Open Database"}, "notes_on_the_results": {"notes": ["Elastic constants in GPa (atoms relaxed under strains of about 1%): C₁₁ = 94.0, C₁₂ = 69.6, C₄₄ = 32.7.", "A polycrystal, by Hill's mean: bulk modulus 77.7 GPa, shear modulus 22.0 GPa, Young's modulus 60.4 GPa, Poisson's ratio 0.37."], "on_the_method": {"caveats": ["D3's coefficients change steeply with this crystal's size, which may have given it a false cell, energy, modulus or magnetic order."]}}, "run_times": {"this_calculation": ["Our DFT code, revPBE+D3 relaxation in a fixed cell for the elastic constants, 3 runs (14 atoms, 9×9×9 k-mesh, spin-polarised): from 11 s (1 step) to 3.9 min (4 steps) on 16 vCPUs, summing to 7.2 min."]}}